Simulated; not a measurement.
{"formula": "LiCd2AlTe4", "space_group": "I-4", "property": "band gap", "method": {"name": "HSE06, without phonons or spin–orbit coupling, but for the values that name the coupling", "program": "dft", "known_error": "In our tests on 150 semiconductors to which it gave 1 to 4 eV, HSE06 missed the measured gap by 0.3 eV on average, and was up to about 1 eV too narrow in ionic ones."}, "notes": ["The change that spin–orbit coupling makes to the gap is from HSE06 made self-consistent with it.", "In our tests on 16 gaps under 4 eV, HSE06 with the coupling was 0.2 eV narrower than measured on average, and it can be 1 eV narrower in an ionic crystal."], "values": {"band_gap_eV": 2.37, "gap_type": "direct", "valence_top_at": "Γ", "conduction_bottom_at": "Γ", "least_direct_gap_eV": 2.37, "band_gap_with_spin_orbit_eV": 2.08, "least_direct_gap_with_spin_orbit_eV": 2.08}, "structure": {"cell": {"a": 6.323, "c": 12.721}, "sites": [["Li", "2a", 0, 0, 0], ["Cd", "2b", 0, 0, 0.5], ["Cd", "2c", 0, 0.5, 0.25], ["Al", "2d", 0, 0.5, 0.75], ["Te", "8g", 0.2272, 0.2564, 0.8732]], "relaxed_in": "r²SCAN+rVV10", "starting_structure": "a calculated one from the Alexandria database"}, "ground_state": {"method": "r²SCAN+rVV10", "program": "dft", "energy_above_hull_meV_per_atom": 2, "band_gap_eV": 1.99, "band_gap_with_spin_orbit_eV": 1.73, "magnetic_order": "none"}, "run_times": {"this_property": ["HSE06 single point with band energies (8 atoms, 4×4×4 k-mesh, bands at 3 k-points): 24 s on 16 vCPUs (AMD EPYC).", "HSE06 single point (8 atoms, 16 k-points): 7 s on 16 vCPUs (AMD EPYC).", "HSE06+SOC single point (8 atoms, 16 k-points): 38 s on 16 vCPUs (AMD EPYC).", "Together these used 18 vCPU-minutes."]}}